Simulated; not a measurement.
{"material": "amorphous SiO₂/largely crystalline HfO₂ with an oxide layer of Zr", "family": "dipole layers between amorphous silica and largely crystalline hafnia", "design": {"dopant": "Zr", "codopant": null, "share": 50}, "added_cations_1e14_per_cm2": {"Zr": 7.26}, "method": "Learned potentials made this structure. NEP89 quenched the two films, and PET-MAD relaxed them, and then, with every mass set to 25 u, melted the middle of the stack at 5000 K, held it at 3200 K for 4.5 ps, cooled it to 1400 K in 9 ps and then to 100 K, and relaxed it. r²SCAN at 500 eV (PAW, Γ point, dipole correction) then relaxed it for up to 12 steps, towards 0.12 eV/Å. Atoms tagged 0 stayed where the potentials put them, and those tagged 2 moved as one body. The undoped stacks' and crystalline oxides' values were calculated beforehand in the DFT code, with the same PAW files. A threshold shift is the vacuum step of a blank, which is the same stack with a layer of HfO₂, less this stack's.", "check_against_measurements": "This method missed its check: for six elements, differences between mean shifts were 0.32 V off, where 0.25 was allowed and predicting no change gives 0.44. That supports a large change's direction, and not its size. The other quantities are unchecked. No measured shift was compared for Zr.", "limits": "There is no silicon channel, gate metal or fixed charge, and the layer was put at the interface by hand. The potentials have no explicit long-range electrostatics. PET-MAD's energies favour large dipoles more than r²SCAN's do, so it probably exaggerates differences between layers. The slab's free faces can set its gap. The melt's height is fixed by an assumed volume for each oxide, which the added thickness mostly repeats.", "note": "This is one small glass. Its step scatters from glass to glass by 0.6 to 1.2 V, depending on the layer, so only the mean of many is a prediction. A state's shares are as the DFT code divides it among the atoms, and another division would give other shares.", "zero_of_the_shifts": "The blank only adds HfO₂ to HfO₂, which should shift nothing, yet its vacuum step lies 0.26 ± 0.05 V from that of the stack with no layer, for an unknown cause. So the zero of these shifts is unsure by about that much, and those from the blank were mostly more negative than the measured ones. This layer's mean shift is negative from the blank and positive from the stack with no layer, so the calculation doesn't show which way it moves a threshold.", "threshold_shift_of_all_cells_V": {"mean": -0.075, "standard_error": 0.065, "cells": 125, "mean_from_the_stack_with_no_layer": 0.199}, "r2SCAN": {"vacuum_step_hafnia_less_silica_eV": -2.297, "slab_gap_eV": 3.703, "highest_filled_state_shares": {"O": 0.95, "Si": 0.04, "Hf": 0.01, "Zr": 0.01}, "lowest_empty_state_shares": {"O": 0.4, "Si": 0.0, "Hf": 0.59, "Zr": 0.01}, "threshold_shift_V": 0.294, "largest_force_left_eV_per_angstrom": 0.054, "dopants": {"Zr": {"effective_coordination_number": 5.24, "oxygen_bond_angstrom": 2.081, "share_of_its_oxygens_on_Si": 0.42, "share_of_its_oxygens_on_Hf": 0.56}}, "Si_O_Si_bridges": 39, "oxygens_on_one_Si": 18, "O_O_bonds": 0}, "structure_from_the_learned_potentials": {"cell_angstrom": [10.5, 10.5, 30.0], "elements": "O O Si O Si Si Si O O O O Si O O O O O O O Si O Si O Si O Si Si O O Si O Si O O O O O Si O O Si O Si Si O O Si O O O O Si Si O O O Si O Si O O O O O O O O Si O Si Si O Hf O O Hf O Hf O O Hf O Hf O O O O O Hf Hf O O Hf O O O O Hf O O Hf O O O O O O O Hf Hf O O O O Hf O Hf O Hf Hf O O Hf Hf Hf O O Hf O O Hf O Hf O O O O Hf O Hf O O O O O O O O O O O O O Zr Zr O O O O O Zr Zr Zr O Zr Zr Zr O", "tags": "011100011011011010010101011011011011110001000101111110110001100010011101221111111222212112211211212112111122122121222221122211212222211122112121111111111111111111111111", "positions_angstrom": [[1.367, 3.552, 9.283], [2.472, 3.668, 11.719], [6.898, 4.804, 9.848], [4.232, 4.852, 13.342], [2.68, 0.043, 7.488], [1.785, 3.06, 7.787], [7.221, 2.867, 6.172], [6.876, 0.703, 13.559], [8.9, 9.438, 11.232], [1.906, 1.447, 7.72], [6.292, 9.129, 11.546], [4.882, 8.66, 12.176], [5.672, 4.278, 8.875], [10.082, 0.309, 14.4], [7.466, 4.466, 16.767], [3.459, 10.0, 8.834], [3.387, 9.08, 15.513], [0.466, 3.497, 6.862], [2.461, 7.602, 8.814], [0.776, 0.844, 13.429], [6.526, 1.433, 5.771], [0.24, 6.198, 12.172], [8.234, 2.994, 7.524], [7.453, 9.986, 10.817], [9.153, 5.465, 6.794], [5.623, 4.468, 12.586], [7.067, 1.884, 12.491], [6.089, 9.77, 7.005], [7.331, 1.072, 11.12], [6.254, 0.635, 15.052], [8.081, 5.749, 9.112], [0.002, 9.259, 11.177], [10.352, 3.226, 11.233], [5.876, 3.805, 6.385], [8.946, 7.191, 17.588], [0.214, 7.807, 11.948], [6.053, 5.286, 11.212], [1.224, 3.982, 10.784], [10.291, 7.312, 8.107], [7.688, 7.738, 7.582], [4.943, 3.433, 7.695], [6.575, 9.706, 15.738], [8.811, 6.591, 7.915], [9.366, 3.856, 6.642], [3.839, 0.305, 6.34], [3.873, 8.266, 10.959], [5.399, 0.698, 6.737], [4.116, 9.824, 12.964], [0.856, 5.582, 10.805], [6.589, 4.919, 13.869], [1.066, 5.656, 13.451], [10.222, 3.584, 17.196], [8.98, 3.843, 11.74], [5.242, 8.067, 8.794], [7.909, 3.734, 10.526], [0.908, 2.453, 13.497], [3.756, 8.474, 9.366], [8.5, 3.417, 5.252], [6.584, 8.789, 8.172], [2.118, 0.375, 14.214], [9.992, 4.757, 16.098], [1.533, 9.385, 7.191], [3.312, 3.668, 7.485], [7.314, 9.8, 9.221], [5.141, 7.504, 13.281], [0.505, 9.265, 9.584], [5.182, 1.82, 7.927], [10.462, 7.817, 17.599], [8.317, 2.896, 12.903], [3.559, 10.248, 14.42], [1.046, 8.33, 8.37], [0.674, 0.007, 11.998], [8.434, 9.651, 23.214], [4.936, 0.587, 24.741], [4.953, 6.795, 20.793], [1.444, 0.099, 19.374], [0.042, 8.739, 19.014], [6.311, 2.852, 17.391], [8.436, 9.324, 20.929], [4.954, 9.396, 21.007], [10.087, 2.68, 20.569], [10.181, 5.519, 22.932], [1.429, 4.4, 23.217], [3.184, 0.263, 22.929], [3.182, 5.511, 22.923], [3.09, 1.245, 19.302], [10.184, 0.268, 22.921], [6.904, 1.904, 15.792], [1.658, 5.363, 19.223], [6.684, 6.987, 24.314], [1.432, 0.585, 24.742], [1.477, 9.345, 21.054], [4.9, 0.236, 19.219], [1.429, 3.028, 24.692], [4.788, 4.126, 17.354], [1.654, 6.802, 20.78], [4.928, 3.029, 24.696], [2.983, 2.573, 17.255], [3.181, 2.985, 22.735], [9.441, 3.658, 18.687], [6.729, 2.67, 20.73], [8.431, 5.839, 24.748], [3.256, 9.245, 18.875], [7.341, 6.88, 15.385], [1.194, 6.728, 17.661], [10.13, 1.0, 19.147], [10.182, 8.242, 22.735], [6.682, 8.24, 22.731], [6.62, 7.953, 20.565], [10.183, 6.989, 24.32], [4.933, 5.838, 24.737], [4.934, 4.124, 21.078], [10.184, 2.992, 22.734], [8.453, 4.128, 21.052], [3.184, 6.984, 24.31], [3.183, 8.237, 22.727], [10.184, 1.736, 24.315], [6.684, 0.268, 22.924], [6.684, 1.734, 24.319], [3.101, 2.669, 20.741], [8.418, 1.55, 20.909], [8.434, 0.586, 24.741], [1.433, 9.651, 23.213], [3.183, 1.734, 24.32], [10.263, 7.68, 20.74], [4.996, 1.576, 20.769], [8.432, 8.281, 24.687], [4.956, 5.222, 19.281], [4.932, 8.279, 24.685], [8.435, 3.027, 24.689], [4.932, 4.396, 23.217], [6.684, 5.515, 22.925], [8.433, 4.403, 23.219], [1.311, 1.57, 20.883], [9.789, 2.206, 16.553], [8.323, 6.836, 20.775], [1.435, 8.279, 24.686], [4.934, 9.65, 23.213], [6.604, 6.557, 18.879], [8.36, 0.056, 19.304], [1.435, 5.838, 24.743], [4.64, 0.833, 14.945], [6.678, 2.989, 22.738], [3.386, 6.507, 18.81], [4.736, 1.463, 17.544], [8.686, 9.942, 17.381], [3.229, 3.918, 19.185], [9.243, 5.375, 12.38], [5.169, 7.452, 16.695], [0.567, 8.79, 16.474], [6.681, 3.969, 19.191], [1.616, 0.873, 17.305], [10.236, 5.949, 19.598], [2.23, 4.008, 13.712], [8.325, 5.416, 19.226], [2.81, 3.157, 15.462], [1.349, 4.081, 20.958], [1.248, 3.754, 17.796], [5.77, 2.865, 12.362], [6.82, 1.368, 18.95], [8.238, 5.124, 15.16], [5.152, 6.342, 14.82], [10.322, 0.291, 16.344], [6.539, 9.242, 18.898], [3.288, 7.999, 20.548], [3.048, 7.646, 16.799], [7.082, 8.241, 16.946], [3.248, 6.23, 15.496]]}, "structure_after_r2SCAN": {"cell_angstrom": [10.5, 10.5, 30.0], "elements": "O O Si O Si Si Si O O O O Si O O O O O O O Si O Si O Si O Si Si O O Si O Si O O O O O Si O O Si O Si Si O O Si O O O O Si Si O O O Si O Si O O O O O O O O Si O Si Si O Hf O O Hf O Hf O O Hf O Hf O O O O O Hf Hf O O Hf O O O O Hf O O Hf O O O O O O O Hf Hf O O O O Hf O Hf O Hf Hf O O Hf Hf Hf O O Hf O O Hf O Hf O O O O Hf O Hf O O O O O O O O O O O O O Zr Zr O O O O O Zr Zr Zr O Zr Zr Zr O", "tags": "011100011011011010010101011011011011110001000101111110110001100010011101221111111222212112211211212112111122122121222221122211212222211122112121111111111111111111111111", "positions_angstrom": [[1.367, 3.552, 9.283], [2.519, 4.004, 11.602], [6.883, 4.845, 9.833], [4.313, 4.956, 13.349], [2.68, 0.043, 7.488], [1.785, 3.06, 7.787], [7.221, 2.867, 6.172], [6.841, 0.786, 13.459], [8.893, 9.618, 11.242], [1.906, 1.447, 7.72], [6.283, 9.197, 11.551], [4.875, 8.713, 12.188], [5.672, 4.278, 8.875], [9.997, 0.607, 14.13], [7.788, 4.694, 16.48], [3.459, 10.0, 8.834], [3.469, 9.418, 15.486], [0.466, 3.497, 6.862], [2.461, 7.602, 8.814], [0.794, 1.03, 13.237], [6.526, 1.433, 5.771], [0.212, 6.34, 12.097], [8.234, 2.994, 7.524], [7.418, 10.068, 10.801], [9.153, 5.465, 6.794], [5.691, 4.605, 12.563], [7.073, 1.978, 12.407], [6.089, 9.77, 7.005], [7.261, 1.164, 11.026], [6.173, 0.909, 14.924], [8.081, 5.749, 9.112], [-0.022, 9.378, 11.136], [10.377, 3.384, 11.218], [5.876, 3.805, 6.385], [9.046, 7.454, 17.417], [0.135, 7.942, 11.947], [6.062, 5.405, 11.168], [1.214, 4.163, 10.711], [10.291, 7.312, 8.107], [7.688, 7.738, 7.582], [4.943, 3.433, 7.695], [6.452, 10.055, 15.753], [8.811, 6.591, 7.915], [9.366, 3.856, 6.642], [3.839, 0.305, 6.34], [3.879, 8.275, 10.963], [5.399, 0.698, 6.737], [4.074, 9.932, 12.88], [0.732, 5.737, 10.686], [6.704, 5.083, 13.792], [1.09, 5.844, 13.344], [10.281, 3.875, 16.961], [8.983, 3.921, 11.732], [5.242, 8.067, 8.794], [7.893, 3.794, 10.546], [1.076, 2.612, 13.323], [3.756, 8.474, 9.366], [8.5, 3.417, 5.252], [6.584, 8.789, 8.172], [2.012, 0.45, 14.157], [10.202, 5.041, 15.838], [1.533, 9.385, 7.191], [3.312, 3.668, 7.485], [7.314, 9.8, 9.221], [5.147, 7.605, 13.33], [0.505, 9.265, 9.584], [5.182, 1.82, 7.927], [10.543, 8.104, 17.358], [8.365, 2.918, 12.852], [3.533, 10.472, 14.293], [1.046, 8.33, 8.37], [0.732, 0.141, 11.851], [8.552, 10.023, 22.944], [5.054, 0.959, 24.471], [5.101, 7.173, 20.509], [1.521, 0.416, 19.182], [0.183, 9.041, 18.754], [6.401, 3.325, 17.073], [8.542, 9.705, 20.669], [5.058, 9.781, 20.758], [10.189, 3.015, 20.306], [10.3, 5.891, 22.662], [1.548, 4.772, 22.948], [3.302, 0.635, 22.659], [3.3, 5.882, 22.653], [3.172, 1.552, 19.09], [10.302, 0.64, 22.651], [6.849, 2.229, 15.536], [1.782, 5.671, 18.983], [6.802, 7.358, 24.044], [1.55, 0.957, 24.472], [1.565, 9.675, 20.818], [5.022, 0.627, 18.959], [1.547, 3.399, 24.422], [5.166, 4.895, 16.913], [1.781, 7.141, 20.539], [5.047, 3.401, 24.426], [2.886, 2.708, 17.082], [3.3, 3.357, 22.466], [9.486, 3.971, 18.441], [6.848, 3.07, 20.447], [8.549, 6.211, 24.478], [3.357, 9.577, 18.648], [7.439, 7.164, 15.246], [1.268, 7.017, 17.442], [10.226, 1.335, 18.935], [10.3, 8.614, 22.465], [6.801, 8.612, 22.461], [6.76, 8.337, 20.324], [10.302, 7.361, 24.05], [5.051, 6.209, 24.467], [5.028, 4.506, 20.793], [10.302, 3.364, 22.464], [8.555, 4.491, 20.796], [3.302, 7.356, 24.041], [3.301, 8.608, 22.457], [10.303, 2.107, 24.046], [6.803, 0.64, 22.654], [6.802, 2.105, 24.049], [3.253, 3.052, 20.456], [8.511, 1.92, 20.652], [8.552, 0.957, 24.472], [1.551, 10.022, 22.943], [3.302, 2.106, 24.05], [10.4, 7.999, 20.494], [5.12, 1.95, 20.499], [8.551, 8.653, 24.417], [5.099, 5.65, 18.952], [5.05, 8.65, 24.415], [8.553, 3.399, 24.419], [5.051, 4.768, 22.947], [6.802, 5.887, 22.656], [8.552, 4.774, 22.949], [1.421, 1.944, 20.64], [9.934, 2.466, 16.326], [8.448, 7.198, 20.514], [1.553, 8.651, 24.416], [5.052, 10.022, 22.943], [6.753, 6.976, 18.601], [8.434, 0.437, 19.037], [1.553, 6.21, 24.473], [4.565, 1.144, 14.741], [6.796, 3.36, 22.468], [3.466, 6.853, 18.61], [4.792, 2.001, 17.368], [8.78, 10.241, 17.145], [3.435, 4.222, 18.802], [9.237, 5.46, 12.421], [5.219, 7.712, 16.575], [0.562, 9.027, 16.163], [6.778, 4.372, 18.915], [1.665, 1.059, 17.102], [10.37, 6.233, 19.405], [2.301, 4.237, 13.594], [8.462, 5.787, 18.948], [2.858, 3.405, 15.34], [1.542, 4.44, 20.696], [1.286, 3.992, 17.666], [5.811, 3.004, 12.329], [6.925, 1.77, 18.664], [8.455, 5.498, 14.873], [5.203, 6.388, 14.891], [10.366, 0.526, 16.045], [6.64, 9.635, 18.691], [3.414, 8.346, 20.303], [3.111, 7.932, 16.646], [7.115, 8.506, 16.772], [3.256, 6.501, 15.363]]}, "run_times": ["melt and quench of 2 cells with the learned potential PET-MAD, 64 runs (168 atoms): 2,068 to 5,684 s each on 4 vCPUs (AMD EPYC, Intel Xeon).", "r²SCAN relaxation, 127 runs (168 atoms): 86 to 1,013 s each on 16 vCPUs (AMD EPYC, Intel Xeon).", "HSE06 single point, 4 runs (168 atoms): 453 to 601 s each on 16 vCPUs (AMD EPYC)."]}